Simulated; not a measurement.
{"formula": "BaNbVO6", "space_group": "P3", "property": "phonon spectrum", "method": {"name": "harmonic phonons by finite displacements in r²SCAN", "program": "The DFT code for the forces and phonopy 4.13 for the dynamical matrices, with our own scripts for the force constants, their interpolation and the sums", "known_error": "In our tests of r²SCAN on insulators without moments, the highest optical frequency at Γ, without any longitudinal shift, was typically 1.3% from the measured one (91 crystals) and the entropy at 298 K 1.2% (62), with nine in ten within about 6 and 4%, but one soft polar mode was 30% too low. Those tests had phonopy's usual interpolation, and not this one, which hasn't been tested against measurement. It's least sure for the softest sound waves, which it can make too stiff or too soft, and so for the displacements, above all in layers, chains or molecules."}, "notes": ["The force constants are from frozen waves at 4 distinct wavevectors, on a superlattice that is at least 10 Å across.", "The LO–TO splitting is from Born charges and ε∞ found by perturbation theory with r²SCAN.", "The optical frequencies at Γ are without the shift of the longitudinal modes.", "The sums over the modes are given whether or not the crystal survives to each temperature, and leave out anharmonicity and thermal expansion.", "An instability between the calculated wavevectors could be missed, as could a weak one to a uniform strain.", "The Debye temperature is that of a Debye spectrum with the same mean frequency, and can lie far from the usual one, which rests on the sound waves.", "The remaining notes are on the crystal's structure and ground state.", "In our tests on thirteen oxides of pentavalent V, the gap in r²SCAN was from 13% narrower than the measured one to 30% wider, and more often wider."], "values": {"has_imaginary_modes": false, "highest_frequency_cm-1": 836, "optical_frequencies_at_gamma_cm-1": [87, 87, 108, 182, 182, 192, 216, 233, 233, 254, 297, 297, 375, 375, 472, 516, 516, 555, 601, 601, 700, 700, 752, 814], "highest_longitudinal_frequency_at_gamma_cm-1": 836, "frequencies_at_zone_boundary_cm-1": {"L": [29, 66, 74, 90, 128, 140, 171, 182, 193, 202, 243, 254, 265, 304, 354, 366, 434, 472, 490, 514, 537, 619, 698, 708, 713, 791, 814], "M": [49, 58, 60, 96, 126, 130, 177, 183, 198, 201, 241, 259, 267, 304, 351, 369, 424, 465, 488, 510, 533, 625, 695, 706, 738, 793, 825], "A": [59, 59, 73, 73, 96, 135, 176, 176, 196, 205, 237, 237, 261, 296, 296, 380, 380, 488, 514, 514, 613, 613, 613, 688, 688, 754, 836]}, "dispersion_cm-1": {"(ζ, 0, 0)": {"ζ = 0": [0, 0, 0, 87, 103, 108, 182, 183, 192, 216, 233, 254, 275, 297, 338, 375, 412, 472, 516, 517, 555, 601, 699, 700, 752, 808, 814], "ζ = 1/4*": [32, 61, 70, 81, 102, 128, 167, 192, 198, 211, 218, 255, 281, 297, 348, 377, 412, 469, 502, 513, 544, 613, 696, 702, 744, 802, 822], "ζ = 1/2": [49, 58, 60, 96, 126, 130, 177, 183, 198, 201, 241, 259, 267, 304, 351, 369, 424, 465, 488, 510, 533, 625, 695, 706, 738, 793, 825]}, "(ζ, ζ, 0)": {"ζ = 0": [0, 0, 0, 87, 103, 108, 182, 183, 192, 216, 233, 254, 275, 297, 338, 375, 412, 472, 516, 517, 555, 601, 699, 700, 752, 808, 814], "ζ = 1/3*": [48, 56, 98, 110, 114, 140, 179, 190, 193, 207, 231, 266, 291, 313, 314, 374, 430, 457, 500, 501, 526, 629, 699, 706, 744, 794, 810], "ζ = 1/2": [49, 58, 60, 96, 126, 130, 177, 183, 198, 201, 241, 259, 267, 304, 351, 369, 424, 465, 488, 510, 533, 625, 695, 706, 738, 793, 825]}, "(0, 0, ζ)": {"ζ = 0": [0, 0, 0, 87, 87, 141, 182, 182, 195, 219, 233, 233, 265, 297, 297, 375, 375, 486, 516, 516, 601, 601, 614, 700, 700, 754, 836], "ζ = 1/4*": [37, 37, 63, 82, 85, 140, 179, 179, 195, 212, 234, 236, 263, 296, 297, 377, 378, 487, 515, 516, 606, 607, 613, 694, 694, 754, 836], "ζ = 1/2": [59, 59, 73, 73, 96, 135, 176, 176, 196, 205, 237, 237, 261, 296, 296, 380, 380, 488, 514, 514, 613, 613, 613, 688, 688, 754, 836]}}, "density_of_states": {"bin_width_cm-1": 50, "percent_of_modes": [3, 13, 6, 11, 8, 9, 4, 5, 3, 6, 7, 1, 4, 4, 7, 4, 4]}, "mean_frequency_cm-1": 365, "mean_frequency_by_element_cm-1": {"Ba": 86, "Nb": 251, "V": 344, "O": 434}, "debye_temperature_of_the_mean_frequency_K": 700, "widest_gap_cm-1": 22, "branch_groups": [{"branches": 15, "range_cm-1": [0, 358], "kinetic_energy_percent": {"O": 51, "Ba": 20, "Nb": 16, "V": 13}}, {"branches": 2, "range_cm-1": [365, 435], "kinetic_energy_percent": {"O": 86}}, {"branches": 3, "range_cm-1": [457, 517], "kinetic_energy_percent": {"O": 90}}, {"branches": 7, "range_cm-1": [526, 836], "kinetic_energy_percent": {"O": 84, "V": 10}}], "zero_point_energy_meV_per_atom": 67.8, "vibrational_free_energy_meV_per_atom": {"50 K": 67, "100 K": 65, "200 K": 54, "298 K": 36, "600 K": -57, "1000 K": -234}, "vibrational_entropy_J_per_K_mol_atoms": {"50 K": 2.3, "100 K": 6.6, "200 K": 14.7, "298 K": 21.5, "600 K": 36.2, "1000 K": 48.3}, "isochoric_heat_capacity_J_per_K_mol_atoms": {"50 K": 4.0, "100 K": 8.7, "200 K": 15.0, "298 K": 18.7, "600 K": 22.9, "1000 K": 24.2}, "isochoric_specific_heat_at_298_K_J_per_g_K": 0.447, "mean_on_site_force_constant_N_per_m": {"Ba": 79, "Nb": 556, "V": 507, "O": 224}, "rms_displacement_along_one_axis_at_298_K_Å": {"Ba": 0.108, "Nb": 0.081, "V": 0.084, "O": 0.106}, "rms_displacement_along_one_axis_at_0_K_Å": {"Ba": 0.041, "Nb": 0.036, "V": 0.041, "O": 0.061}, "rms_displacement_by_axis_at_298_K_Å": {"Ba": {"c": 0.085, "perpendicular to c": 0.118}, "Nb": {"c": 0.09, "perpendicular to c": 0.077}, "V": {"c": 0.089, "perpendicular to c": 0.081}, "O": {"c": 0.11, "perpendicular to c": 0.105}}}, "structure": {"cell": {"a": 5.203, "c": 5.691}, "sites": [["Ba", "1a", 0, 0, 0], ["Nb", "1b", "1/3", "2/3", 0.4543], ["V", "1c", "2/3", "1/3", 0.5493], ["O", "3d", 0.3961, 0.0156, 0.3083], ["O", "3d", 0.4084, 0.397, 0.6957]], "relaxed_in": "r²SCAN", "starting_structure": "a calculated one from the Alexandria database"}, "ground_state": {"method": "r²SCAN", "program": "dft", "energy_above_hull_meV_per_atom": 58, "magnetic_order": "none"}, "notes_on_the_results": {"notes": ["For the interpolation, each force constant, apart from the dipoles' part, which is summed by Ewald's method, is shared among its pair's periodic images, with weights that fall as the seventh power of their distance, and the shares are then adjusted to meet Born and Huang's conditions of rotational invariance and zero stress. That leaves the modes at the superlattice's own wavevectors as they were calculated.", "The zone's boundary is listed only where a wave doubles the cell. The softest mode there has 48% of its kinetic energy on Ba, 27% on O and 15% on Nb, and moves the atoms mostly perpendicular to c. O moves furthest.", "The dispersion's lines are in the reciprocal axes of the conventional cell, and run from Γ up to the wave that doubles the primitive cell. A point with * is interpolated, which is least sure for the lowest branches, and can make a real mode imaginary, or an imaginary one real. At ζ = 0 the longitudinal modes have their shift for that direction."]}, "run_times": {"this_property": ["r²SCAN single point, 19 runs (9 atoms, 144 k-points): 10 to 17 s each on 4 vCPUs (AMD EPYC), summing to 4.8 min.", "r²SCAN single point, 63 runs (18 atoms, 72 k-points): 5 to 14 s each on 16 vCPUs (AMD EPYC), summing to 10 min.", "r²SCAN DFPT permittivity and Born charges with their ground state (9 atoms, 81 k-points, further k-points of its own for the field's response): 9 s on 16 vCPUs (AMD EPYC).", "phonopy, phonon spectrum and thermal properties from given force constants (9 atoms): 4 s on 4 vCPUs (AMD EPYC).", "phonopy, phonon spectrum and thermal properties from given force constants (9 atoms): 31 s on 1 vCPU (Intel Xeon).", "phonopy, phonon density of states from given force constants (9 atoms): 13 s on 1 vCPU (Intel Xeon).", "phonopy, phonon dispersion from given force constants (9 atoms): 1 s on 1 vCPU (Intel Xeon).", "Together these used 3.1 vCPU-hours."]}}